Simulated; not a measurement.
{"formula": "InPS4", "space_group": "I-4", "property": "relaxed structure and ground state", "method": {"name": "rVV10", "program": "VASP 6.6.1", "in_general": "The crystal is relaxed with density functional theory in VASP, a plane-wave PAW code, using rVV10, a nonlocal van der Waals functional, with spin. DFT starts from a learned potential's guess (PET-MAD or PET-OMat) where that lies near the starting structure, and from the starting structure too where the guess goes far. A few collinear magnetic orders are tried wherever a moment survives, and the relaxation keeps the starting symmetry unless such an order lowers it. All this is at 0 K, for perfectly ordered crystals, without zero-point energy, spin–orbit coupling or a Hubbard U. VASP gives the energies, forces and stresses, and our own optimiser moves the atoms and the cell, with the stress corrected for the finite cutoff."}, "values": {"volume_Å3_per_atom": 24.69, "density_g_per_cm3": 3.07, "formation_energy_eV_per_atom": -0.383, "band_gap_eV": 2.01, "least_direct_gap_eV": 2.22, "magnetic_order": "none"}, "structure": {"cell": {"a": 5.667, "c": 9.229}, "sites": [["In", "2a", 0, 0, 0], ["P", "2c", 0, 0.5, 0.25], ["S", "8g", 0.1918, 0.2559, 0.3695]], "relaxed_in": "rVV10", "starting_structure": "a measured one from the Crystallography Open Database", "before_relaxation": {"space_group": "I-4", "cell": {"a": 5.623, "c": 9.058}, "sites": [["In", "2a", 0, 0, 0], ["P", "2c", 0, 0.5, 0.25], ["S", "8g", 0.1943, 0.2611, 0.3698]]}}, "measured": ["Measured at an unlisted temperature: a = 5.623 Å and c = 9.058 Å (Diehl and Carpentier, Acta Crystallographica B 34, 1097, 1978; COD 2106498). The relaxed volume is 3.5% larger. In the measured cell, the relaxed fractional coordinates put every atom within 0.04 Å of its measured place."], "notes_on_the_results": {"notes": ["Relaxed InPS₄: space group I-4, 6 atoms in the primitive cell, 24.69 Å³ per atom, 3.07 g/cm³", "Neighbours: In has 4 S at 2.53 Å [InS₄ tetrahedron, angles 103 to 123°]. P has 4 S at 2.08 Å. S has 1 P at 2.08 Å and 1 In at 2.53 Å (P–S–In 104°).", "Formation energy: −0.383 eV per atom, from fcc In (space group Fm-3m, not its usual form), black P (space group Cmce; measured enthalpies start from red P or else from white P, which lies higher) and orthorhombic S₈ (space group Fddd).", "Magnetism: no moments survive from a start with parallel spins.", "Band gap (rVV10): 2.01 eV, indirect, from the zone-boundary point k = (0.5, 0.5, 0) to Γ. The least direct gap is 2.22 eV, at the zone-boundary point k = (0.5, 0.5, 0). Here k is in the reciprocal axes of the conventional cell."]}, "run_times": {"this_calculation": ["VASP, rVV10 single point, 2 runs (6 atoms): 27 s (32 k-points, spin-polarised, light settings) and 40 s (128 k-points) on 16 vCPUs.", "The learned potential PET-OMat, finite-difference Hessian to precondition DFT's relaxation (6 atoms): 10 s on 4 vCPUs (Intel Xeon).", "VASP, rVV10 relaxation (6 atoms, 32 k-points, 4 steps): 72 s on 16 vCPUs (AMD EPYC).", "VASP, rVV10 single point with band energies (6 atoms, 4×4×4 k-mesh, bands at 97 k-points): 50 s on 16 vCPUs (Intel Xeon).", "Together these used 51 vCPU-minutes."]}}